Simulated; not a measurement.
{"formula": "La5Mo2O12", "space_group": "P1", "property": "effective masses", "method": {"name": "r²SCAN+U without spin–orbit coupling or phonons, as the bare bands' conductivity masses, averaged over each edge's carriers at 300 K", "program": "The DFT code and BoltzTraP2 26.3.1"}, "notes": ["A carrier's mass is the harmonic mean over directions.", "The distance to the next band is the least at one k-point, among the states within 0.1 eV of the edge.", "The moments are held in their order, which a real crystal may have lost at 300 K. Another order, even of nearly the same energy, can halve or double a heavy mass.", "Values are capped at 50 mₑ. A heavier mass is only rough, and the interpolation's noise can make it far too light.", "These masses can depend strongly on the U, and with the same U two codes differed by a quarter in one of our tests. Real carriers in such a crystal may hop as small polarons, which are left out.", "The remaining notes are on the crystal's structure and ground state.", "The gap in r²SCAN+U may be too narrow, but a U on Mo or W can also open a gap in a crystal that is really a metal.", "r²SCAN+U can choose the wrong magnetic order, or give one to a crystal that really has none.", "With a U, an order of the d orbitals can distort a crystal far more than it really does."], "caution": "Some of these results are doubtful; see the notes after them.", "structure": {"cell": {"a": 6.127, "b": 7.141, "c": 7.823, "alpha": 105.71, "beta": 90.06, "gamma": 115.33}, "sites": [["La", "1a", 0, 0, 0], ["La", "1a", 0.0043, 0.9998, 0.5273], ["La", "1a", 0.3819, 0.7656, 0.7167], ["La", "1a", 0.388, 0.7633, 0.1893], ["La", "1a", 0.6922, 0.3826, 0.8552], ["Mo", "1a", 0.4666, 0.3814, 0.359], ["Mo", "1a", 0.9382, 0.3821, 0.3531], ["O", "1a", 0.1005, 0.6964, 0.9384], ["O", "1a", 0.1214, 0.7045, 0.4385], ["O", "1a", 0.2001, 0.3802, 0.525], ["O", "1a", 0.2096, 0.3842, 0.1835], ["O", "1a", 0.2857, 0.0764, 0.2803], ["O", "1a", 0.2895, 0.0734, 0.7811], ["O", "1a", 0.5914, 0.6868, 0.4321], ["O", "1a", 0.5987, 0.6924, 0.9354], ["O", "1a", 0.6912, 0.3846, 0.541], ["O", "1a", 0.6982, 0.3781, 0.1764], ["O", "1a", 0.7858, 0.0676, 0.7757], ["O", "1a", 0.7995, 0.0592, 0.2827]], "relaxed_in": "r²SCAN+U (U = 2.7 eV on Mo)", "starting_structure": "a calculated one from the Alexandria database"}, "values": {"electron_mass_mₑ": 11, "electron_masses_by_direction_mₑ": {"at 4° from b": 4.4, "at 22° from the normal to the ab plane": 47, "at 29° from the normal to the bc plane": "over 50"}, "electron_density_of_states_mass_mₑ": 7.3, "effective_density_of_conduction_states_at_300_K_per_cm3": 5e+20, "distance_to_the_next_conduction_band_of_its_spin_eV": 0.12, "hole_mass_mₑ": 16, "hole_masses_by_direction_mₑ": {"at 3° from b": 5.7, "at 7° from the normal to the ab plane": "over 50", "normal to the bc plane": "over 50"}, "hole_density_of_states_mass_mₑ": 10, "effective_density_of_valence_states_at_300_K_per_cm3": 8.4e+20, "distance_to_the_next_valence_band_of_its_spin_eV": 0.4}, "ground_state": {"method": "r²SCAN+U", "program": "dft", "energy_above_hull_meV_per_atom": 0, "magnetic_order": "antiferromagnetic"}, "notes_on_the_results": {"notes": ["Electrons: 4.40 mₑ at 4° from b, 46.8 at 22° from the normal to the ab plane and 55 at 29° from the normal to the bc plane, with a harmonic mean of 11.2. Their density-of-states mass, with all bands and valleys, is 7.31 mₑ. At the edge's own wavevector, the next band of its spin lies 0.25 eV higher. Among the states within 0.1 eV of the edge, that vertical distance falls to about 0.12 eV.", "Holes: 5.65 mₑ at 3° from b, 73 at 7° from the normal to the ab plane and 550 normal to the bc plane, with a harmonic mean of 15.6. Their density-of-states mass, with all bands and valleys, is 10.4 mₑ. At the edge's own wavevector, the next band of its spin lies 0.62 eV lower. Among the states within 0.1 eV of the edge, that vertical distance falls to about 0.40 eV.", "The magnetic cell is twice as large as the crystal's primitive cell. That folds the bands, so the next band can be the same one, brought from another wavevector.", "The remaining notes are on the crystal's structure and ground state.", "The crystal's structure is within 0.1 Å of space group C2.", "The crystal's relaxation began in space group C2/m with 19 atoms in the primitive cell, and didn't keep that symmetry.", "A U works against bonds between atoms of Mo or W, and favours moments in their place: in our tests with r²SCAN, it removed the pairs of MoO₂'s measured structure, and took the real La₂Mo₂O₇ from 9 to 67 meV per atom above the hull. Here such atoms have moments and lie near enough to bond, so those moments, the structure and any gap may be false, and the crystal may seem more stable than it is."], "on_the_method": {"known_error": "We have no test on magnets or on bands as narrow as its electrons' and holes', whose masses depend strongly on the functional and the U, and whose real carriers often hop as small polarons."}}, "run_times": {"this_property": ["r²SCAN+U single point with band energies, 4 runs (38 atoms, 72 k-points, spin-polarised): from 2.2 min (bands at 56 k-points) to 6.8 min (bands at 320 k-points) on 16 vCPUs (AMD EPYC), summing to 20 min.", "BoltzTraP2, band interpolation and Boltzmann transport (38 atoms, 10 bands, 208 irreducible k-points): 4 s on 4 vCPUs (AMD EPYC).", "Together these used 5.2 vCPU-hours."]}}